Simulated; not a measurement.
{"formula": "YPdPtAl", "space_group": "P-6m2", "property": "plasma frequency and Fermi velocity", "method": {"name": "r²SCAN", "program": "The DFT code and BoltzTraP2 26.3.1", "known_error": "In our tests on 28 metals, its plasma frequencies missed the measured ones by 13% in the median and were mostly too high, most of all in the magnets Fe and FeSn, at 1.7 and 2.6 times the measured."}, "notes": ["BoltzTraP2 interpolated the bands from 288 irreducible k-points. The sums over the Fermi surface are at 300 K, without spin–orbit coupling. The plasma frequency is Drude's, unscreened. All electrons are taken to have one mean free path λ, which isn't calculated. Correlations that make electrons heavier are left out."], "values": {"plasma_frequency_eV": 4.7, "rms_fermi_velocity_1e5_m_per_s": 5.54, "resistivity_times_mean_free_path_1e-16_ohm_m2": 14.0, "lowest_plasma_frequency_eV": 3.72, "highest_plasma_frequency_eV": 5.13, "resistivity_times_mean_free_path_along_best_axis_1e-16_ohm_m2": 12.1, "resistivity_times_mean_free_path_along_worst_axis_1e-16_ohm_m2": 20.6}, "structure": {"cell": {"a": 4.329, "c": 9.217}, "sites": [["Y", "1a", 0, 0, 0], ["Y", "1d", "1/3", "2/3", 0.5], ["Pd", "2g", 0, 0, 0.333], ["Pt", "2h", "1/3", "2/3", 0.1755], ["Al", "2i", "2/3", "1/3", 0.2436]], "relaxed_in": "r²SCAN", "starting_structure": "a calculated one from the Open Quantum Materials Database"}, "ground_state": {"method": "r²SCAN", "program": "dft", "energy_above_hull_meV_per_atom": 19, "magnetic_order": "none"}, "notes_on_the_results": {"notes": ["The plasma frequency is 5.13 eV in the ab plane and 3.72 along c, with a root mean square of 4.70. On their own k-mesh, these sums have 0.52 states per eV and atom at the Fermi level.", "The resistivity times λ is 12.1 × 10⁻¹⁶ Ω m² in the ab plane and 20.6 along c, with a harmonic mean of 14.0."]}, "run_times": {"this_property": ["r²SCAN single point with band energies, 2 runs (8 atoms, 405 k-points): 17 s (bands at 48 k-points) and 23 s (bands at 108 k-points) on 4 vCPUs (Intel Xeon).", "r²SCAN single point with band energies, 3 runs (8 atoms, 405 k-points): from 6 s (bands at 288 k-points) to 14 s (bands at 320 k-points) on 16 vCPUs (AMD EPYC), summing to 33 s.", "BoltzTraP2, band interpolation and Boltzmann transport, 3 runs (8 atoms, 5 bands): from 5 s (48 irreducible k-points) to 6 s (288 irreducible k-points) on 4 vCPUs (AMD EPYC), summing to 17 s.", "Together these used 13 vCPU-minutes."]}}